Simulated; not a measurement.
{"material": "amorphous SiO₂/largely crystalline HfO₂ with an oxide layer of 50% Ac and 50% Tl, at 3.6×10¹⁴ cations/cm²", "family": "thinner and thicker dipole layers between amorphous silica and largely crystalline hafnia", "design": {"dopant": "Ac", "codopant": "Tl", "share": 50, "cations": 4}, "added_cations_1e14_per_cm2": {"Ac": 1.81, "Tl": 1.81}, "method": "Learned potentials made this structure. NEP89 quenched the two films, and PET-MAD relaxed them, and then, with every mass set to 25 u, melted the middle of the stack at 5000 K, held it at 3200 K for 4.5 ps, cooled it to 1400 K in 9 ps and then to 100 K, and relaxed it. r²SCAN at 500 eV (PAW, Γ point, dipole correction) then relaxed it for up to 12 steps, towards 0.12 eV/Å. Atoms tagged 0 stayed where the potentials put them, and those tagged 2 moved as one body. The undoped stacks' and crystalline oxides' values were calculated beforehand in the DFT code, with the same PAW files. A threshold shift is the vacuum step of a blank, which is the same stack with a layer of HfO₂, less this stack's. The blank's layer has as many cations as this one. What HSE06 adds to the blank is taken from a blank with eight. No cell was tested for whether bonds still join the silica to the hafnia.", "check_against_measurements": "At this dose the method failed its check. With La, Al and Y, mean shifts from the blank were 0.165 V off, where predicting no shift gives 0.166, though the three came out in the measured order. From the stack with no layer, which wasn't the check's zero, they were 0.05 V off. The measured values were interpolated or scaled from other doses, and the other elements and quantities are unchecked at this one. No measured shift was compared for Ac. No measured shift was compared for Tl.", "limits": "There is no silicon channel, gate metal or fixed charge, and the layer was put at the interface by hand. The potentials have no explicit long-range electrostatics. PET-MAD's energies favour large dipoles more than r²SCAN's do, so it probably exaggerates differences between layers. The slab's free faces can set its gap. The melt's height is fixed by an assumed volume for each oxide, which the added thickness mostly repeats.", "note": "This is one small glass. Its step scatters from glass to glass by 0.6 to 1.2 V, depending on the layer, so only the mean of many is a prediction. A state's shares are as the DFT code divides it among the atoms, and another division would give other shares.", "zero_of_the_shifts": "The blank only adds HfO₂ to HfO₂, which should shift nothing, yet its vacuum step lies 0.21 ± 0.05 V from that of the stack with no layer, for an unknown cause. So the zero of these shifts is unsure by about that much, and those from the blank were mostly more negative than the measured ones.", "threshold_shift_of_all_cells_V": {"mean": -0.551, "standard_error": 0.073, "cells": 127, "mean_from_the_stack_with_no_layer": -0.332}, "r2SCAN": {"vacuum_step_hafnia_less_silica_eV": -1.722, "slab_gap_eV": 3.543, "highest_filled_state_shares": {"Si": 0.04, "O": 0.68, "Hf": 0.0, "Tl": 0.29, "Ac": 0.0}, "lowest_empty_state_shares": {"Si": 0.0, "O": 0.4, "Hf": 0.6, "Tl": 0.0, "Ac": 0.0}, "threshold_shift_V": 0.56, "largest_force_left_eV_per_angstrom": 0.078, "dopants": {"Ac": {"effective_coordination_number": 5.6, "oxygen_bond_angstrom": 2.545, "share_of_its_oxygens_on_Si": 0.82, "share_of_its_oxygens_on_Hf": 0.55}, "Tl": {"effective_coordination_number": 2.43, "oxygen_bond_angstrom": 2.541, "share_of_its_oxygens_on_Si": 1.0, "share_of_its_oxygens_on_Hf": 0.2}}, "Si_O_Si_bridges": 42, "oxygens_on_one_Si": 12, "O_O_bonds": 0}, "structure_from_the_learned_potentials": {"cell_angstrom": [10.5, 10.5, 28.0], "elements": "Si Si O O Si O O Si O Si Si Si O O O O Si Si O O O O Si O O O O O Si O Si O O O O O Si O Si O Si O O O O O O O O O Si O Si Si Si Si O Si O O O O O Si Si O O O O O O Si O Hf O Hf O O O O O O O O O Hf O Hf Hf O O O O O O Hf Hf O Hf Hf O O O O O O Hf Hf O Hf Hf Hf O O Hf O Hf O O Hf O Hf O O Hf Hf O Hf O O O O O O Hf O O O O Hf O Hf O O O Tl Ac O Ac O O Tl", "tags": "01100001000110100010110101011010010101101011100000010111000111101101010122212111112121121221121211112112222111212221222222221211222111221122111111111111", "positions_angstrom": [[4.136, 7.156, 6.273], [7.547, 0.461, 11.35], [7.538, 1.827, 10.422], [8.192, 3.64, 8.591], [0.783, 10.255, 5.925], [3.46, 0.611, 8.957], [5.888, 6.121, 8.492], [4.524, 6.018, 11.391], [10.328, 5.417, 7.87], [1.398, 2.364, 6.418], [1.23, 7.497, 5.844], [7.434, 5.531, 11.71], [7.893, 9.521, 10.595], [1.045, 3.868, 5.994], [2.442, 2.786, 9.87], [9.166, 0.664, 8.79], [3.33, 0.616, 7.35], [4.938, 7.411, 8.888], [1.673, 5.22, 15.236], [4.761, 0.127, 6.81], [4.77, 2.512, 13.176], [4.55, 5.671, 17.161], [5.347, 4.935, 7.47], [3.327, 0.933, 11.594], [4.253, 4.158, 8.379], [5.935, 5.224, 11.23], [7.31, 9.97, 7.026], [1.015, 6.608, 10.061], [8.79, 8.155, 10.505], [4.71, 5.647, 6.154], [8.431, 3.116, 10.088], [0.608, 2.029, 7.8], [0.932, 1.259, 5.29], [1.06, 0.633, 10.092], [3.703, 7.352, 7.832], [3.467, 4.97, 10.751], [5.804, 9.42, 7.094], [4.917, 2.677, 10.522], [0.953, 5.174, 13.73], [8.168, 1.87, 6.644], [0.003, 1.481, 9.195], [9.794, 10.191, 6.521], [9.866, 0.555, 15.011], [5.957, 0.488, 11.804], [2.215, 8.502, 11.605], [0.265, 6.257, 5.401], [1.03, 7.616, 7.474], [5.348, 8.243, 6.026], [2.071, 10.156, 6.943], [5.714, 8.797, 8.598], [7.937, 3.423, 7.018], [10.004, 2.639, 10.232], [8.584, 0.428, 7.268], [2.592, 1.184, 10.175], [3.809, 3.673, 9.858], [1.03, 7.495, 11.488], [6.418, 3.913, 6.841], [10.377, 4.962, 6.308], [2.784, 7.264, 5.416], [4.582, 7.349, 10.455], [10.064, 8.282, 11.516], [8.361, 4.297, 11.178], [1.73, 3.937, 13.025], [0.256, 6.779, 8.638], [4.821, 1.674, 11.833], [7.869, 6.949, 11.086], [2.973, 2.084, 6.72], [9.397, 7.68, 9.054], [0.846, 8.879, 5.074], [0.969, 6.51, 12.822], [8.918, 4.305, 6.063], [8.627, 1.448, 15.602], [3.572, 0.362, 22.862], [10.191, 7.359, 21.399], [6.058, 2.11, 21.098], [0.725, 4.0, 16.653], [6.055, 5.609, 21.106], [1.757, 4.931, 17.999], [7.257, 0.669, 15.925], [6.917, 2.426, 18.244], [4.22, 6.263, 12.939], [7.102, 6.594, 15.792], [0.806, 9.108, 21.106], [10.316, 9.498, 17.12], [0.804, 5.61, 21.112], [8.007, 4.902, 15.072], [7.864, 7.676, 18.221], [2.278, 2.11, 22.49], [6.083, 0.516, 17.544], [8.82, 3.858, 22.867], [8.781, 2.115, 20.903], [6.227, 4.015, 15.647], [2.518, 0.085, 17.857], [3.534, 2.117, 20.906], [9.46, 1.968, 16.994], [10.191, 3.859, 21.396], [3.278, 1.958, 18.728], [4.867, 7.344, 19.255], [8.901, 5.719, 18.691], [8.745, 1.97, 18.894], [6.056, 9.108, 21.103], [10.135, 0.469, 19.277], [6.953, 5.285, 18.323], [3.532, 9.107, 20.91], [3.569, 3.859, 22.865], [8.778, 5.608, 20.91], [2.277, 5.608, 22.495], [3.657, 9.063, 18.729], [7.689, 0.04, 18.617], [9.244, 9.096, 18.695], [2.277, 9.108, 22.494], [0.764, 0.766, 16.894], [8.82, 0.362, 22.857], [8.818, 7.359, 22.869], [7.526, 9.108, 22.491], [10.081, 7.284, 19.298], [10.194, 0.36, 21.39], [6.379, 3.858, 22.916], [3.529, 5.608, 20.909], [7.528, 2.11, 22.487], [3.568, 7.358, 22.864], [4.944, 0.36, 21.392], [6.381, 0.361, 22.916], [1.129, 3.858, 22.922], [3.264, 5.865, 18.762], [7.526, 5.608, 22.494], [9.62, 3.84, 19.224], [5.696, 3.88, 17.553], [1.131, 0.36, 22.917], [1.128, 7.361, 22.926], [6.378, 7.36, 22.919], [5.243, 9.099, 17.314], [4.709, 0.427, 19.265], [1.449, 2.394, 18.041], [4.94, 3.859, 21.391], [8.78, 9.105, 20.908], [4.306, 3.827, 19.156], [9.418, 5.027, 16.79], [0.806, 2.111, 21.103], [4.941, 7.357, 21.393], [4.575, 2.07, 17.176], [6.149, 7.128, 17.4], [7.448, 5.526, 13.304], [9.939, 4.696, 14.074], [8.635, 0.662, 12.507], [8.877, 8.853, 14.064], [4.037, 4.351, 14.32], [1.203, 2.323, 15.514], [10.412, 2.249, 13.156], [2.404, 7.624, 18.461], [8.47, 2.786, 14.732], [3.674, 8.854, 13.319]]}, "structure_after_r2SCAN": {"cell_angstrom": [10.5, 10.5, 28.0], "elements": "Si Si O O Si O O Si O Si Si Si O O O O Si Si O O O O Si O O O O O Si O Si O O O O O Si O Si O Si O O O O O O O O O Si O Si Si Si Si O Si O O O O O Si Si O O O O O O Si O Hf O Hf O O O O O O O O O Hf O Hf Hf O O O O O O Hf Hf O Hf Hf O O O O O O Hf Hf O Hf Hf Hf O O Hf O Hf O O Hf O Hf O O Hf Hf O Hf O O O O O O Hf O O O O Hf O Hf O O O Tl Ac O Ac O O Tl", "tags": "01100001000110100010110101011010010101101011100000010111000111101101010122212111112121121221121211112112222111212221222222221211222111221122111111111111", "positions_angstrom": [[4.136, 7.156, 6.273], [7.536, 0.47, 11.299], [7.52, 1.856, 10.4], [8.192, 3.64, 8.591], [0.783, 10.255, 5.925], [3.46, 0.611, 8.957], [5.888, 6.121, 8.492], [4.522, 6.022, 11.429], [10.328, 5.417, 7.87], [1.398, 2.364, 6.418], [1.23, 7.497, 5.844], [7.485, 5.618, 11.669], [7.868, 9.555, 10.508], [1.045, 3.868, 5.994], [2.45, 2.779, 9.878], [9.166, 0.664, 8.79], [3.33, 0.616, 7.35], [4.938, 7.411, 8.888], [1.839, 5.495, 15.18], [4.761, 0.127, 6.81], [4.767, 2.4, 13.186], [4.438, 6.106, 17.112], [5.347, 4.935, 7.47], [3.33, 0.895, 11.569], [4.253, 4.158, 8.379], [5.954, 5.243, 11.37], [7.31, 9.97, 7.026], [0.982, 6.621, 10.075], [8.769, 8.2, 10.401], [4.71, 5.647, 6.154], [8.426, 3.134, 10.084], [0.608, 2.029, 7.8], [0.932, 1.259, 5.29], [1.049, 0.634, 10.082], [3.703, 7.352, 7.832], [3.507, 4.953, 10.76], [5.804, 9.42, 7.094], [4.926, 2.671, 10.53], [1.006, 5.389, 13.75], [8.168, 1.87, 6.644], [-0.002, 1.485, 9.19], [9.794, 10.191, 6.521], [9.717, 0.939, 14.982], [5.95, 0.448, 11.74], [2.173, 8.592, 11.535], [0.265, 6.257, 5.401], [1.03, 7.616, 7.474], [5.348, 8.243, 6.026], [2.071, 10.156, 6.943], [5.714, 8.797, 8.598], [7.937, 3.423, 7.018], [9.999, 2.658, 10.218], [8.584, 0.428, 7.268], [2.582, 1.17, 10.168], [3.82, 3.663, 9.86], [0.978, 7.589, 11.446], [6.418, 3.913, 6.841], [10.377, 4.962, 6.308], [2.784, 7.264, 5.416], [4.586, 7.331, 10.458], [10.011, 8.356, 11.437], [8.37, 4.312, 11.194], [1.67, 4.136, 12.977], [0.256, 6.779, 8.638], [4.818, 1.628, 11.808], [7.836, 6.96, 10.868], [2.973, 2.084, 6.72], [9.419, 7.728, 8.975], [0.846, 8.879, 5.074], [0.867, 6.688, 12.823], [8.918, 4.305, 6.063], [8.474, 1.852, 15.51], [3.392, 0.821, 22.785], [10.011, 7.819, 21.321], [5.878, 2.57, 21.021], [0.623, 4.401, 16.494], [5.875, 6.069, 21.028], [1.608, 5.371, 17.888], [7.103, 1.096, 15.864], [6.761, 2.865, 18.216], [4.135, 6.286, 12.951], [6.982, 6.969, 15.716], [0.626, 9.567, 21.029], [10.172, 9.911, 17.058], [0.624, 6.07, 21.034], [7.954, 5.264, 15.084], [7.733, 8.118, 18.107], [2.098, 2.57, 22.413], [5.943, 0.978, 17.475], [8.64, 4.318, 22.79], [8.601, 2.575, 20.826], [6.192, 4.384, 15.648], [2.382, 0.541, 17.797], [3.354, 2.576, 20.829], [9.297, 2.439, 16.887], [10.011, 4.319, 21.318], [3.125, 2.421, 18.636], [4.72, 7.804, 19.186], [8.764, 6.181, 18.626], [8.61, 2.439, 18.805], [5.876, 9.568, 21.026], [9.983, 0.93, 19.191], [6.818, 5.753, 18.296], [3.352, 9.567, 20.832], [3.389, 4.319, 22.788], [8.598, 6.068, 20.833], [2.097, 6.068, 22.418], [3.532, 9.507, 18.642], [7.537, 0.494, 18.542], [9.081, 9.544, 18.61], [2.097, 9.568, 22.416], [0.622, 1.185, 16.848], [8.64, 0.822, 22.78], [8.638, 7.819, 22.791], [7.346, 9.568, 22.414], [9.93, 7.749, 19.236], [10.014, 0.82, 21.313], [6.199, 4.318, 22.839], [3.349, 6.068, 20.831], [7.348, 2.57, 22.41], [3.388, 7.818, 22.786], [4.764, 0.82, 21.315], [6.201, 0.821, 22.839], [0.949, 4.318, 22.845], [3.102, 6.309, 18.655], [7.346, 6.068, 22.416], [9.468, 4.291, 19.182], [5.579, 4.351, 17.532], [0.951, 0.82, 22.839], [0.948, 7.821, 22.849], [6.198, 7.82, 22.842], [5.12, 9.551, 17.242], [4.554, 0.895, 19.183], [1.288, 2.846, 17.962], [4.76, 4.319, 21.314], [8.6, 9.565, 20.831], [4.163, 4.276, 19.105], [9.297, 5.455, 16.775], [0.626, 2.571, 21.026], [4.761, 7.817, 21.315], [4.408, 2.573, 17.07], [6.014, 7.565, 17.291], [7.717, 5.817, 13.231], [10.074, 4.895, 14.378], [8.614, 0.685, 12.459], [8.879, 9.152, 14.048], [3.955, 4.244, 14.301], [1.155, 2.64, 15.45], [10.308, 2.513, 13.088], [2.28, 8.081, 18.344], [8.302, 3.134, 14.564], [3.658, 8.862, 13.236]]}, "run_times": ["melt and quench of 2 cells with the learned potential PET-MAD, 64 runs (152 atoms): 2,760 to 8,044 s each on 4 vCPUs (AMD EPYC).", "r²SCAN relaxation, 127 runs (152 atoms): 263 to 1,882 s each on 16 vCPUs (AMD EPYC, Intel Xeon).", "HSE06 single point, 4 runs (152 atoms): 665 to 1,235 s each on 16 vCPUs (AMD EPYC, Intel Xeon)."]}